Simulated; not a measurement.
{"formula": "Ta2Ni7", "space_group": "C2/m", "property": "relaxed structure and formation energy", "method": {"name": "r²SCAN", "program": "dft", "known_error": "On alloys and other crystals with few anions or none in our tests, it missed measured formation enthalpies by 0.05 eV per atom and volumes by 1.5% on average. Its competing phases and elements may have used any of our builds. Put on one zero, their energies agreed within 0.13 meV per atom in nine of ten, but about one magnetic run in fifty ended in another state."}, "notes": ["A learned potential took the relaxation's first steps, and DFT finished it. No distortion of lower symmetry was looked for, except any that an order of spins or orbitals brings, so the crystal may be unstable against one.", "The values with spin–orbit coupling rest on a further run, with no atom moved. All the others leave it out.", "The hull is built from a list of measured and predicted phases of these elements, in the same method. Most of those were relaxed by a learned potential and then loosely by DFT, which in a few left the potential's cell as it was.", "In our tests the cohesive energies of 22 transition metals missed by 0.4 eV per atom on average, and a compound carries its elements' errors in proportion.", "The states at the Fermi level are averaged over about 0.1 eV.", "A label such as Ni1 counts that element's sites, in the structure's order.", "The formation energy is relative to bcc Ta and ferromagnetic fcc Ni.", "Our list of phases has no other structure of this formula, so none was compared."], "values": {"formation_energy_eV_per_atom": -0.286, "energy_above_hull_meV_per_atom": 17, "cohesive_energy_eV_per_atom": 5.67, "band_gap_eV": 0.0, "states_at_fermi_level_per_eV_per_atom": 0.61, "unenhanced_sommerfeld_coefficient_mJ_per_K2_per_mol_of_atoms": 1.43, "density_g_per_cm3": 12.08, "volume_Å3_per_atom": 11.8, "magnetic_order": "none", "formation_energy_with_spin_orbit_eV_per_atom": -0.287, "band_gap_with_spin_orbit_eV": 0.0, "states_at_fermi_level_with_spin_orbit_per_eV_per_atom": 0.61, "dimensions_of_bonding": 3, "is_polar": false, "nearest_neighbours_Å": {"Ni–Ni": 2.26, "Ta–Ni": 2.63}, "neighbours": {"Ta": "14 Ni at 2.63 to 2.78 Å and 2 Ta at 3.11 and 3.34 Å", "Ni1": "8 Ni (4 at 2.30 and 4 at 2.41 Å) and 4 Ta (2 at 2.73 and 2 at 2.77 Å) [icosahedron]", "Ni2": "8 Ni (2 at 2.26, 2 at 2.30 and 4 at 2.45 Å) and 4 Ta (2 at 2.76 and 2 at 2.78 Å) [icosahedron]", "Ni3": "8 Ni at 2.33 to 2.69 Å and 4 Ta (2 at 2.63, 1 at 2.66 and 1 at 2.77 Å)"}, "lowest_mixture_of_other_formulas": [{"formula": "TaNi3", "space_group": "I4/mmm", "share_of_atoms": 0.889, "formation_energy_eV_per_atom": -0.341, "structure_is_from": "the Materials Project"}, {"formula": "Ni", "share_of_atoms": 0.111}], "energy_above_that_mixture_meV_per_atom": 17}, "structure": {"cell": {"a": 4.526, "b": 7.997, "c": 6.148, "beta": 107.28}, "sites": [["Ta", "4i", 0.3879, 0, 0.7351], ["Ni", "2a", 0, 0, 0], ["Ni", "4e", 0.25, 0.25, 0], ["Ni", "8j", 0.1424, 0.1596, 0.3489]], "relaxed_in": "r²SCAN", "before_relaxation": {"source": "a calculated one, made by putting other elements into a structure from the Materials Project or the Crystallography Open Database and relaxing it with the learned potential PET-OMat", "space_group": "C2/m", "cell": {"a": 4.571, "b": 8.042, "c": 6.153, "beta": 106.32}, "sites": [["Ta", "4i", 0.393, 0, 0.7324], ["Ni", "2a", 0, 0, 0], ["Ni", "4e", 0.25, 0.25, 0], ["Ni", "8j", 0.136, 0.1598, 0.3488]]}}, "notes_on_the_results": {"notes": ["No lower state came from starting with parallel or opposed spins."]}, "run_times": {"relaxation_and_ground_state": ["The learned potential PET-OMat, first guess at the structure, which DFT may not use (9 atoms): 7 s on 4 vCPUs (Intel Xeon).", "r²SCAN single point, 13 runs: from 10 s (9 atoms, 320 k-points, light settings) to 1.9 min (9 atoms, 320 k-points, spin-polarised, light settings) on 4 vCPUs, summing to 9.5 min.", "r²SCAN relaxation (9 atoms, 384 k-points, 7 steps): 78 s on 4 vCPUs (Intel Xeon).", "r²SCAN single point with band energies (9 atoms, 486 k-points, bands at 638 k-points): 41 s on 4 vCPUs (Intel Xeon 6975P-C).", "r²SCAN single point with density of states (9 atoms, 180 k-points, 1,440-point k-mesh for the density of states): 27 s on 4 vCPUs (Intel Xeon Platinum 8488C).", "r²SCAN+SOC single point with density of states (9 atoms, 180 k-points, 1,440-point k-mesh for the density of states): 30 s on 16 vCPUs (AMD EPYC).", "Together these used 56 vCPU-minutes."]}}